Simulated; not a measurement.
{"formula": "RbAu4Ga4", "space_group": "I4/m", "property": "orbital make-up of the electronic states", "method": {"name": "r²SCAN, with Löwdin's projections of the states", "program": "our DFT code", "known_error": "In our tests on 61 crystals, our DFT code and VASP agreed within 0.05 eV on a centre and 1 point on a share nine times in ten, but another choice of orbitals often changes a share by 10 to 60% of itself, and typically moves a centre by 0.1 eV, or by 0.3 for an early metal's d and 0.7 for a metal's p."}, "notes": ["Our DFT code projects the states on free atoms' orbitals, made orthogonal by Löwdin's method, and our own script averages over energy, so counts and shares are approximate.", "A shell's centre is the mean energy of the middle 80% of its filled states, over all its element's atoms, and its marks are the means around their 10% and 90% points. Its count includes its share of the bonds, so a formally empty shell has one too.", "Energies are from the Fermi level, and states are counted down to −12 eV, or −17 for Rb 4p, Ga 4s and Ga 4p. A shell may have gaps between its marks, so its centre is a mean and needn't be a level. Weight in a distant band can pull a mark far out, and the centre too.", "Densities of states are of both spins, and are converged to about 5%, except beside narrow peaks and in dips. Those at the Fermi level are averaged over about 0.1 eV, so beside a steep edge they take in its tail.", "The empty d shell of Rb isn't projected on, though those of Ca, Sr and Ba are. So the other atoms' figures take in part of that weight, and can read up to about a fifth higher than they would beside one of those three.", "The rest of the states lies in shells that aren't named, such as most elements' outer s, or in no orbital, as between the atoms. Most metals' empty p shells aren't projected on, so their neighbours' counts and shares take in part of that weight.", "These states are calculated without spin–orbit coupling, which would split Au 5d and Rb 4p."], "structure": {"cell": {"a": 8.952, "c": 4.842}, "sites": [["Rb", "2a", 0, 0, 0], ["Au", "8h", 0.1917, 0.3277, 0], ["Ga", "8h", 0.1148, 0.6084, 0]], "relaxed_in": "r²SCAN", "starting_structure": "a calculated one from the Alexandria database"}, "values": {"filled_shells": {"Rb 4p": {"electrons_per_atom": 6.0, "centre_eV": -12.11, "lower_mark_eV": -12.2, "upper_mark_eV": -11.9}, "Au 5d": {"electrons_per_atom": 9.6, "centre_eV": -5.17, "lower_mark_eV": -6.6, "upper_mark_eV": -4.0}, "Ga 4s": {"electrons_per_atom": 1.3, "centre_eV": -6.6, "lower_mark_eV": -10.1, "upper_mark_eV": -1.6}, "Ga 4p": {"electrons_per_atom": 2.3, "centre_eV": -3.91, "lower_mark_eV": -8.5, "upper_mark_eV": -0.7}}, "states_at_the_fermi_level_per_eV_per_atom": 0.17, "mean_states_per_eV_per_atom_in_ranges_from_the_fermi_level": {"−1.5 to 0 eV": 0.27, "−0.3 to 0 eV": 0.21, "0 to 0.3 eV": 0.16, "0 to 1.5 eV": 0.28}, "shares_at_the_fermi_level_percent": {"Ga 4p": 66, "Au 5d": 11, "Ga 4s": 6, "the rest": 16}, "states_at_the_fermi_level_per_eV_per_atom_of_its_element": {"Au 5d": 0.041, "Ga 4s": 0.023, "Ga 4p": 0.25}}, "ground_state": {"method": "r²SCAN", "program": "our DFT code", "energy_above_hull_meV_per_atom": 0, "magnetic_order": "none"}, "notes_on_the_results": {"notes": ["Within 1.5 eV of the Fermi level the density of states, per eV and atom and averaged over about 0.1 eV, is highest (0.53) at +0.95 eV. Within 1.5 eV of the Fermi level it is lowest (0.15) at +0.50 eV."]}, "run_times": {"this_property": ["Our DFT code, r²SCAN single point with density of states (9 atoms, 8×8×8 k-mesh, 16×16×16 k-mesh for the density of states): 62 s on 16 vCPUs (Intel Xeon)."]}}